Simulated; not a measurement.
{"formula": "RbCl", "space_group": "Fm-3m", "property": "the gap in a hybrid whose share of exact exchange follows the crystal's screening", "method": {"name": "a dielectric-dependent hybrid, starting from the crystal as relaxed in r²SCAN+rVV10", "program": "dft", "run_in": "DD-r²SCANH with spin–orbit coupling", "in_general": "DD-r²SCANH is r²SCAN with a share 1/ε∞ of exact exchange at every range. Elements beyond Ni bring spin–orbit coupling, except beside some lanthanides. Zero-point motion, narrowing wide gaps by up to 1 eV, is omitted. Allowing for both, over 39 solids (Riemelmoser et al., 2026, Nat. Commun. 17, 8323) its mean error was 0.1 eV for gaps under 4.5 eV and 0.4 above. HSE06 rivals it only below 2 eV. The DFT code gives the permittivity and the levels, and our own scripts find the band edges among them.", "caveats": ["This hybrid has no fitted number, but its authors chose r²SCAN as its base by agreement with measured band gaps, and this crystal may have been among those compared."]}, "notes": ["That share is the inverse of the electronic permittivity, which by perturbation theory in r²SCAN is 2.28."], "structure": {"cell": {"a": 6.547}, "sites": [["Rb", "4a", 0, 0, 0], ["Cl", "4b", 0.5, 0.5, 0.5]], "relaxed_in": "r²SCAN+rVV10", "starting_structure": "a measured one from the Crystallography Open Database"}, "values": {"band_gap_by_DD-r²SCANH_in_eV": 8.67, "excess_of_the_least_direct_gap_over_the_band_gap_by_DD-r²SCANH_in_eV": 0, "electronic_permittivity_by_r²SCAN": 2.28}, "notes_on_the_results": {"notes": ["The DFT code calculated the crystal as relaxed in r²SCAN+rVV10, with no atom moved, in the dielectric-dependent hybrid DD-r²SCANH, which here is r²SCAN with 44.0% exact exchange at every range.", "Band gap in DD-r²SCANH, with spin–orbit coupling: 8.67 eV, direct, at Γ. Without the coupling the band gap is 8.72 eV."]}, "run_times": {"this_calculation": ["r²SCAN DFPT permittivity and Born charges with their ground state (2 atoms, 5×5×5 k-mesh): 4 s on 4 vCPUs (Intel Xeon).", "r²SCAN-based global hybrid single point (2 atoms, 4×4×4 k-mesh): 3 s on 16 vCPUs (AMD EPYC).", "r²SCAN+SOC single point with band energies (2 atoms, 5×5×5 k-mesh, with a search for the band edges over many further k-points): 3 s on 4 vCPUs (AMD EPYC).", "r²SCAN-based global hybrid+SOC single point (2 atoms, 4×4×4 k-mesh): 9 s on 16 vCPUs (AMD EPYC).", "Together these used 3.7 vCPU-minutes."]}}